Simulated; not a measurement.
{"material": "amorphous Sn₄₉Zn₃₂In₁₉ oxide", "family": "amorphous oxide semiconductors", "design": {"base": "Sn", "second": "Zn", "second_percent": 32, "third": "In", "third_percent": 19, "fourth": null, "fourth_percent": 0}, "nominal_atomic_percent": {"In": 7.35, "O": 61.32, "Sn": 18.96, "Zn": 12.38}, "method": "One cell of this glass, which learned potentials quenched from the melt and DFT then relaxed. One cell's values scatter about the glass's. Springs kept the hot anions from pairing. So fast a quench leaves more disorder than a real glass has, and the composition may really crystallise or unmix. VASP then calculated the cells in r²SCAN+rVV10 at one k-point, without spin. A cell counts as relaxed if no force is over 0.15 eV/Å. A learned potential proposes how the ions follow a strain or a field, and directions in which it slides are pinned. That can leave one cell's modulus a fifth too high. The moduli are Voigt's averages, an upper bound. Neighbours are counted within 1.32 times the cation's usual distance to its three nearest anions, and their means are over the cations. The mean bond length averages each kind of bond's median. The formation energy is from the elements' crystals and molecules, whose runs had their own cutoff and k-meshes, with no correction. The electrons' responses are plain r²SCAN's. ε∞ is from our DFT code, by perturbation theory on a 3×3×3 mesh, with the cells as VASP had relaxed them. The ions' part of κ is VASP's, with Born charges from a finite field at one k-point. The spectrum is VASP's, of independent electrons on a 3×3×3 mesh, with the empty bands raised by HSE06's shift. Tauc's line is fitted where α is 30,000 to 200,000 per cm, and no gap is given where it ends well below the cells' lowest transitions. The index is at 633 nm, from our DFT code's ε∞, with that spectrum's dispersion.", "check_against_measurements": {"summary": "Against measurements on dense films and bulk glasses of oxides and oxynitrides, this method's mean error, and its root-mean-square error in a change, were: density 1% low and 5% (45 cases); Young's modulus 18% low and 21% (29 cases); index 1% high and 3% (34 cases); dielectric constant κ 3% low and 37% (76 cases); Tauc gap 13% low and 23% (31 cases, and 1 with no value). Over amorphous materials of all sorts, they were 1% high and 2% for 50 bond lengths, and 1% high and 13% for 53 coordination numbers. No formation energy or thermal conductivity was compared. Those cases had ε∞ from VASP's finite field at one k-point, so the index and κ with our DFT code's ε∞ haven't been compared with measurements.", "properties": {"density": {"bar": "met", "least_change_taken_as_resolved": "12%"}, "Young's modulus": {"bar": "missed, with an error in a change of 21% (23% among films), against a bar of 11% and 64% for predicting no change", "least_change_taken_as_resolved": "26%"}, "refractive index": {"bar": "missed, with an error in a change of 4.1% among films, against a bar of 3.5% and 19% for predicting no change", "least_change_taken_as_resolved": "7%"}, "dielectric constant κ": {"bar": "missed, with an error in a change of 37% (45% among films), against a bar of 15% and 90% for predicting no change", "least_change_taken_as_resolved": "57%"}, "mean bond length": {"bar": "missed, with an error in a change of 2.7% among films, against a bar of 2% and 22% for predicting no change", "least_change_taken_as_resolved": "4%"}, "mean coordination number": {"bar": "missed, with an error in a change of 13% (15% among films), against a bar of 10% and 69% for predicting no change", "least_change_taken_as_resolved": "17%"}}}, "atoms_in_the_cell": {"In": 8, "O": 62, "Sn": 19, "Zn": 12}, "density_g_per_cm3": 6.321, "youngs_modulus_gpa": 105.722, "mean_coordination": 5.385, "mean_bond_length_angstrom": 2.078, "formation_energy_ev_per_atom": -1.691, "static_dielectric_constant": 14.918, "refractive_index": 2.134, "bulk_modulus_gpa": 92.627, "shear_modulus_gpa": 40.359, "electronic_dielectric_constant": 4.291, "hse06_gap_between_levels_at_gamma_ev": 2.081, "failures": [], "structure_from_the_learned_potential": {"cubic_cell_side_angstrom": 10.93, "positions_angstrom": {"In": [[2.867, 4.079, 3.559], [7.686, 5.3, 0.088], [8.06, 8.459, 4.976], [1.526, 2.817, 0.054], [3.191, 1.379, 5.893], [5.054, 8.451, 6.421], [10.888, 0.793, 6.683], [5.572, 6.807, 3.264]], "O": [[3.045, 8.828, 6.203], [10.311, 5.246, 4.378], [7.241, 0.679, 6.239], [1.047, 7.014, 7.603], [7.854, 10.237, 3.791], [1.845, 4.473, 1.476], [3.677, 6.666, 10.538], [1.623, 0.826, 10.037], [1.518, 0.221, 4.984], [10.456, 9.436, 9.352], [1.099, 2.901, 3.832], [6.188, 5.565, 7.785], [10.572, 9.975, 3.365], [9.376, 4.838, 1.495], [8.706, 0.507, 0.172], [7.616, 6.254, 5.015], [0.05, 10.397, 0.909], [6.971, 3.396, 6.228], [1.962, 5.042, 5.315], [10.1, 7.896, 5.499], [3.681, 6.351, 2.307], [6.859, 2.456, 9.02], [6.661, 10.71, 1.492], [6.874, 5.493, 2.087], [9.659, 10.13, 6.777], [9.31, 6.959, 7.863], [4.87, 1.322, 10.297], [4.043, 9.92, 0.005], [4.827, 8.446, 8.512], [1.851, 8.707, 10.917], [1.785, 7.75, 4.258], [5.589, 4.755, 10.56], [6.368, 1.669, 3.666], [8.842, 8.829, 0.868], [0.676, 4.156, 9.444], [8.911, 7.54, 3.129], [10.169, 4.53, 7.012], [4.258, 10.886, 4.481], [8.76, 4.627, 9.353], [4.309, 3.519, 2.016], [4.574, 3.209, 7.547], [9.585, 1.363, 2.746], [10.446, 2.336, 0.127], [7.184, 2.81, 0.998], [2.902, 9.532, 2.339], [10.576, 6.552, 10.429], [5.517, 8.213, 1.664], [0.431, 7.352, 1.836], [3.999, 3.084, 5.06], [1.381, 2.316, 6.682], [9.883, 2.126, 5.36], [8.053, 3.57, 3.577], [7.016, 7.126, 10.117], [7.133, 8.661, 6.888], [1.879, 1.312, 1.852], [4.415, 0.416, 7.436], [3.227, 3.687, 10.217], [5.391, 4.887, 4.105], [9.852, 1.389, 8.461], [4.243, 6.401, 6.098], [5.827, 8.576, 4.385], [6.762, 10.502, 9.312]], "Sn": [[10.738, 5.722, 8.633], [8.62, 5.538, 3.326], [4.723, 10.343, 9.132], [3.733, 5.011, 0.726], [10.766, 8.405, 0.162], [2.271, 6.938, 6.026], [8.963, 10.456, 2.047], [3.558, 8.093, 1.048], [10.478, 0.419, 10.083], [0.562, 0.99, 3.363], [5.19, 4.566, 6.117], [4.971, 3.174, 9.472], [6.863, 1.103, 10.755], [10.856, 7.966, 3.642], [6.181, 3.491, 2.708], [2.193, 10.611, 0.712], [5.867, 10.552, 3.396], [7.932, 2.043, 4.956], [0.359, 3.758, 5.516]], "Zn": [[5.994, 1.681, 7.267], [2.73, 9.579, 4.35], [9.332, 6.087, 6.033], [7.467, 7.237, 8.211], [5.195, 6.637, 9.312], [7.612, 4.128, 7.925], [7.937, 10.394, 7.631], [0.258, 5.535, 1.115], [10.498, 8.542, 7.486], [6.977, 8.604, 0.472], [9.171, 2.834, 1.529], [9.97, 3.116, 9.246]]}}, "structure_relaxed_by_dft": {"cubic_cell_side_angstrom": 10.915, "positions_angstrom": {"In": [[2.859, 4.078, 3.555], [7.67, 5.285, 0.086], [8.06, 8.464, 4.979], [1.529, 2.816, 0.046], [3.184, 1.385, 5.899], [5.043, 8.45, 6.416], [10.881, 0.783, 6.669], [5.568, 6.799, 3.275]], "O": [[3.027, 8.824, 6.223], [10.295, 5.225, 4.37], [7.228, 0.666, 6.215], [1.052, 6.999, 7.604], [7.841, 10.227, 3.783], [1.843, 4.463, 1.477], [3.662, 6.656, 10.528], [1.634, 0.819, 10.005], [1.509, 0.215, 4.984], [10.454, 9.43, 9.332], [1.106, 2.89, 3.833], [6.166, 5.553, 7.777], [10.56, 9.961, 3.357], [9.362, 4.832, 1.487], [8.696, 0.513, 0.178], [7.603, 6.26, 4.999], [0.065, 10.387, 0.909], [6.965, 3.393, 6.214], [1.955, 5.036, 5.317], [10.097, 7.87, 5.488], [3.669, 6.337, 2.315], [6.848, 2.446, 9.003], [6.635, 10.701, 1.486], [6.858, 5.489, 2.083], [9.645, 10.108, 6.748], [9.298, 6.955, 7.853], [4.853, 1.321, 10.291], [4.048, 9.908, 0.019], [4.815, 8.43, 8.507], [1.857, 8.694, 10.887], [1.798, 7.727, 4.25], [5.582, 4.738, 10.552], [6.355, 1.664, 3.658], [8.836, 8.821, 0.856], [0.696, 4.153, 9.418], [8.906, 7.535, 3.117], [10.144, 4.508, 7.013], [4.24, 10.891, 4.475], [8.754, 4.618, 9.345], [4.298, 3.505, 2.011], [4.543, 3.201, 7.53], [9.572, 1.365, 2.75], [10.442, 2.33, 0.117], [7.171, 2.811, 0.992], [2.883, 9.524, 2.342], [10.552, 6.542, 10.422], [5.503, 8.192, 1.661], [0.453, 7.347, 1.831], [3.99, 3.078, 5.044], [1.381, 2.32, 6.687], [9.871, 2.121, 5.364], [8.039, 3.571, 3.575], [7.011, 7.106, 10.097], [7.119, 8.656, 6.879], [1.892, 1.321, 1.844], [4.401, 0.411, 7.432], [3.221, 3.686, 10.194], [5.386, 4.876, 4.1], [9.824, 1.374, 8.438], [4.24, 6.397, 6.084], [5.805, 8.579, 4.381], [6.75, 10.492, 9.302]], "Sn": [[10.717, 5.714, 8.627], [8.61, 5.532, 3.313], [4.712, 10.325, 9.125], [3.731, 5.0, 0.725], [10.757, 8.395, 0.159], [2.269, 6.931, 6.024], [8.948, 10.444, 2.044], [3.542, 8.077, 1.061], [10.464, 0.423, 10.067], [0.571, 0.989, 3.355], [5.181, 4.557, 6.106], [4.96, 3.166, 9.45], [6.85, 1.105, 10.744], [10.854, 7.96, 3.637], [6.171, 3.485, 2.705], [2.199, 10.6, 0.706], [5.849, 10.541, 3.391], [7.926, 2.039, 4.943], [0.354, 3.751, 5.514]], "Zn": [[5.984, 1.674, 7.241], [2.727, 9.567, 4.36], [9.311, 6.068, 6.033], [7.454, 7.232, 8.194], [5.177, 6.616, 9.297], [7.604, 4.121, 7.913], [7.939, 10.39, 7.633], [0.258, 5.524, 1.116], [10.496, 8.531, 7.475], [6.965, 8.582, 0.469], [9.165, 2.831, 1.522], [9.966, 3.109, 9.207]]}}, "run_times": ["r²SCAN response to a field in our DFT code, 4 runs (98 to 103 atoms): 27 to 36 s each on one H100."]}